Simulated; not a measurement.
{"formula": "La5Ru2Bi", "space_group": "I4/mcm", "property": "Mössbauer parameters", "of": {"nucleus": "99Ru"}, "method": {"name": "r²SCAN", "program": "dft", "known_error": "In our tests its isomer shifts missed 11 measured ones by 0.06 mm/s on average, of a range of 1.9."}, "notes": ["The parameters are for atoms at rest. Velocities are for the γ ray of 89.4 keV. The coupling is eQVzz, for the excited level's tabulated quadrupole moment Q of +231 mb (Stone, IAEA, INDC(NDS)-0833, 2021).", "The isomer shift is against Ru metal, from the density at the nucleus by a straight line that is fitted to the measured shifts of 11 sites. Four of those are complex ions, which we calculated in salts of our own choice. We haven't compared this nucleus's calculated couplings with measured ones.", "Spin–orbit coupling is left out, which can move the gradients at and beside Bi. In our tests it moved some heavy elements' by next to nothing, and Bi's in Bi₂Se₃ by over half."], "caution": "The crystal's structure or ground state is in some doubt; see the notes after the results.", "structure": {"cell": {"a": 8.301, "c": 14.064}, "sites": [["La", "4c", 0, 0, 0], ["La", "16l", 0.1546, 0.6546, 0.1302], ["Ru", "8h", 0.3049, 0.8049, 0], ["Bi", "4a", 0, 0, 0.25]], "relaxed_in": "r²SCAN", "starting_structure": "a calculated one from the Alexandria database"}, "values": {"sites": {"Ru": {"isomer_shift_mm_per_s": 0.06, "quadrupole_coupling_mm_per_s": -0.55, "Vzz_1e21_V_per_m2": -7.06, "asymmetry": 0.53, "Vzz_axis": "at right angles to c"}}}, "ground_state": {"method": "r²SCAN", "program": "dft", "energy_above_hull_meV_per_atom": 46, "magnetic_order": "none"}, "notes_on_the_results": {"notes": ["By Löwdin's projections, Ru's d orbitals hold 7.49 electrons, and dxy + dx²−y² − (dxz + dyz)/2 − dz² is −0.11, with z along the axis of Vzz. These counts move charge from anions to cations, so they compare only between sites with like neighbours, and to about 0.03 electron. A positive imbalance makes Vzz more positive, but uneven p orbitals, which aren't counted, often outweigh it.", "The remaining notes are on the crystal's structure and ground state.", "The crystal's relaxation moved far from the starting structure."]}, "run_times": {"this_property": ["r²SCAN single point with electric field gradients (16 atoms, 432 k-points): 20 s on 16 vCPUs (AMD EPYC).", "r²SCAN single point with electric field gradients (16 atoms, 200 k-points): 33 s on 4 vCPUs (AMD EPYC).", "r²SCAN single point (16 atoms, 200 k-points): 40 s on 4 vCPUs (AMD EPYC).", "Together these used 10 vCPU-minutes."]}}